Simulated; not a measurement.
{"formula": "Cs2Ag2TiS4", "space_group": "P4_2/mcm", "property": "spin–orbit splittings at the band edges", "method": {"name": "r²SCAN with spin–orbit coupling", "program": "dft", "known_error": "In our tests on 11 semiconductors with no atom heavier than tellurium, r²SCAN's split-off energies were typically 5% under the measured ones (in Carrier and Wei, arXiv:cond-mat/0403409), while its gaps are usually too narrow, and its spin splittings have had only one test against measurement (Sakano et al., arXiv:1205.3005)."}, "notes": ["The bands, and so the gap, were made self-consistent with spin–orbit coupling, with no atom moved.", "The crystal has an inversion, which with time reversal keeps every level twofold, so no band's spins are split.", "The remaining notes are on the crystal's structure and ground state.", "r²SCAN+rVV10 puts Cu's and Ag's filled d levels too high, so such a compound's gap is typically 0.6 to 1.1 eV too narrow, and can close."], "structure": {"cell": {"a": 6.005, "c": 13.597}, "sites": [["Cs", "4i", 0.2714, 0.2714, 0], ["Ag", "4e", 0, 0.5, 0.25], ["Ti", "2b", 0, 0, 0.25], ["S", "8o", 0.2158, 0.2158, 0.3513]], "relaxed_in": "r²SCAN+rVV10", "starting_structure": "a measured one from the Crystallography Open Database"}, "values": {"r²SCAN_gap_without_the_coupling_eV": 1.77, "r²SCAN_gap_with_the_coupling_eV": 1.77, "valence_top_at": "M", "conduction_bottom_at": "Γ", "valence_spin_splitting_meV": 0, "valence_spin_splitting_coefficient_α_eV_Å": 0, "conduction_spin_splitting_meV": 0, "conduction_spin_splitting_coefficient_α_eV_Å": 0}, "measured": ["Measured: band gap 2.44 eV (optical absorption).", "Measured: optical gap 2.44 eV (at an unstated temperature, from optical measurements)."], "ground_state": {"method": "r²SCAN+rVV10", "program": "dft", "energy_above_hull_meV_per_atom": 0, "magnetic_order": "none"}, "notes_on_the_results": {"notes": ["Without the coupling, neither edge is a threefold level that lies clear of the other bands, so no split-off energy is given."]}, "run_times": {"this_property": ["r²SCAN single point, 2 runs (18 atoms): 7 s (18 k-points) and 11 s (72 k-points) on 4 vCPUs (AMD EPYC).", "r²SCAN single point with band energies (18 atoms, 18 k-points, bands at 30 k-points): 36 s on 16 vCPUs (Intel Xeon).", "r²SCAN single point with band energies (18 atoms, 18 k-points, bands at 11 k-points): 7 s on 4 vCPUs (AMD EPYC).", "r²SCAN+SOC single point with band energies (18 atoms, 18 k-points, with a search for the band edges over many further k-points): 32 s on 16 vCPUs (AMD EPYC).", "Together these used 20 vCPU-minutes."]}}